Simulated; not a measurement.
{"formula": "Sr4P", "space_group": "Fdd2", "property": "orbital make-up of the electronic states", "method": {"name": "r²SCAN+rVV10, with Löwdin's projections of the states", "program": "our DFT code", "known_error": "In our tests on 61 crystals, our DFT code and VASP agreed within 0.05 eV on a centre and 1 point on a share nine times in ten, but another choice of orbitals often changes a share by 10 to 60% of itself, and typically moves a centre by 0.1 eV, or by 0.3 for an early metal's d and 0.7 for a metal's p."}, "notes": ["Our DFT code projects the states on free atoms' orbitals, made orthogonal by Löwdin's method, and our own script averages over energy, so counts and shares are approximate."], "caution": "Some of these results are doubtful; see the notes after them.", "values": {"filled_shells": null, "shares_at_the_fermi_level_percent": null}, "structure": {"cell": {"a": 14.376, "b": 14.591, "c": 8.613}, "sites": [["Sr", "16b", 0.1231, 0.0876, 0], ["Sr", "16b", 0.1198, 0.0862, 0.4943], ["P", "8a", 0, 0, 0.236]], "relaxed_in": "r²SCAN+rVV10", "starting_structure": "a calculated one from the Alexandria database"}, "ground_state": {"method": "r²SCAN+rVV10", "program": "our DFT code", "energy_above_hull_meV_per_atom": 65, "magnetic_order": "ferromagnetic", "kind_of_order_is_decided_in_this_method": false}, "notes_on_the_results": {"notes": ["A run for this analysis departs from the ground state's: a moment differs by 1.96 μB. So one of the two isn't converged, or they are in different states. For that reason its figures, which follow, don't count as the crystal's values. Filled states per atom, of the shells that this analysis covers, with their centre, and in brackets their mean energies around the 10% and the 90% mark: P 3p, 5.0 electrons at −2.41 eV (−2.98 to −1.21). Energies are from the Fermi level, and states are counted down to −17 eV. A shell may have gaps between its marks, and a little weight in a distant band can pull either one far out.", "A run for this analysis departs from the ground state's: a moment differs by 1.96 μB. So one of the two isn't converged, or they are in different states. For that reason its figures, which follow, don't count as the crystal's values. States at the Fermi level, per eV and per atom of each element: Sr 4d 0.099 and P 3p 0.021. So the states there are 80% Sr 4d, 4% P 3p and 16% in other orbitals. The d shell of Sr is wide enough to take in part of its neighbours' states, so its share can be too high. All the states, of both spins, per eV and atom: 0.100 at the Fermi level. Below it they average 0.755 over 0.3 eV and 0.603 over 1.5 eV, and above it 0.122 and 1.061. Averaged over about 0.1 eV, the curve that gives those means has 0.244 at its own Fermi level, so the figures at the Fermi level depend much on how the states are smeared and sampled. Within 1.5 eV of the Fermi level, and averaged over about 0.1 eV, that density is highest (1.85) at +0.75 eV, and stays above half of that from +0.38 to +1.33 eV. It is lowest (0.070) at +0.10 eV.", "The remaining notes are on the crystal's structure and ground state.", "DFT often gives a metal weak moments that the real one lacks, so this one's may not be real.", "The ground state's bands, in r²SCAN+rVV10, touch or overlap only slightly, and that functional can close a real gap."]}, "run_times": {"this_property": ["Our DFT code, r²SCAN+rVV10 single point with density of states, 8 runs (10 atoms, 10×10×10 k-mesh for the density of states, spin-polarised): from 7.3 min (6×6×6 k-mesh) to 16 min (8×8×8 k-mesh) on 16 vCPUs (AMD EPYC), summing to 78 min.", "Of these, the runs added for the analysis of the shells (methods run: r²SCAN+rVV10) used 9.6 vCPU-hours.", "Of these, the runs added for the analysis of the Fermi level (methods run: r²SCAN+rVV10) used 11 vCPU-hours.", "A calculation may also rest on runs that weren't added for it."]}}